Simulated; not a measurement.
{"formula": "K2SrPbBr6", "space_group": "P2_1/c", "property": "electric field gradients and quadrupole couplings", "method": {"name": "r²SCAN+rVV10", "program": "dft", "known_error": "In our tests on 74 crystals, 83 quadrupole couplings of various elements lay typically 10% from the measured ones, and within 25% four times in five, though small ones can be far off."}, "notes": ["The gradients are for atoms at rest. Vzz is the tensor's principal value of largest size. A coupling is the size of eQVzz/h, for the isotope's tabulated quadrupole moment Q (Stone, IAEA, INDC(NDS)-0833, 2021). A site's number counts its element's sites in the structure's order.", "Spin–orbit coupling is left out, which can move the gradients at and beside Pb. In our tests it moved some heavy elements' by next to nothing, and Bi's in Bi₂Se₃ by over half.", "We haven't compared a gradient at Pb with measurement, so the known error doesn't cover it.", "The remaining notes are on the crystal's structure and ground state.", "Without spin–orbit coupling, the gap in r²SCAN+rVV10 of a halide of Tl or Pb is typically about 10% too narrow.", "With spin–orbit coupling a gap in r²SCAN+rVV10 is usually too narrow, so it needn't be nearer the real one than the gap without."], "caution": "Some of these results are doubtful; see the notes after them.", "structure": {"cell": {"a": 7.558, "b": 8.338, "c": 13.411, "beta": 123.63}, "sites": [["K", "4e", 0.2905, 0.0962, 0.7516], ["Sr", "2a", 0, 0, 0], ["Pb", "2d", 0.5, 0, 0.5], ["Br", "4e", 0.1106, 0.0495, 0.2514], ["Br", "4e", 0.2425, 0.6871, 0.0686], ["Br", "4e", 0.3934, 0.1867, 0.0673]], "relaxed_in": "r²SCAN+rVV10", "starting_structure": "a calculated one from the Alexandria database"}, "values": {"sites": {"K": {"Vzz_1e21_V_per_m2": -0.99, "asymmetry": 0.72, "isotope": "39K", "quadrupole_coupling_size_MHz": 1.44, "highest_NQR_line_MHz": 0.78}, "Sr": {"Vzz_1e21_V_per_m2": 0.76, "asymmetry": 0.74, "isotope": "87Sr", "quadrupole_coupling_size_MHz": 5.61, "highest_NQR_line_MHz": 0.893}, "Pb": {"Vzz_1e21_V_per_m2": 3.01, "asymmetry": 0.84}, "Br1": {"Vzz_1e21_V_per_m2": 11.1, "asymmetry": 0.37, "Vzz_axis": "towards a neighbouring Pb", "isotope": "79Br", "quadrupole_coupling_size_MHz": 83.1, "highest_NQR_line_MHz": 42.5}, "Br2": {"Vzz_1e21_V_per_m2": 11.2, "asymmetry": 0.13, "Vzz_axis": "at 14° to its shortest bond (to Pb)", "isotope": "79Br", "quadrupole_coupling_size_MHz": 83.5, "highest_NQR_line_MHz": 41.9}, "Br3": {"Vzz_1e21_V_per_m2": 12.0, "asymmetry": 0.14, "Vzz_axis": "towards a neighbouring Pb", "isotope": "79Br", "quadrupole_coupling_size_MHz": 89.9, "highest_NQR_line_MHz": 45.1}}}, "ground_state": {"method": "r²SCAN+rVV10", "program": "dft", "energy_above_hull_meV_per_atom": 29, "magnetic_order": "none"}, "notes_on_the_results": {"notes": ["By Löwdin's projections, Br1's p orbital along the axis of Vzz holds 1.75 electrons, and the two across it 1.90 each on average; Br2's p orbital along the axis of Vzz holds 1.75 electrons, and the two across it 1.90 each on average; Br3's p orbital along the axis of Vzz holds 1.75 electrons, and the two across it 1.90 each on average. These counts move charge from anions to cations, so they compare only between sites with like neighbours, and to about 0.03 electron. In our tests an imbalance of under 0.2 electron followed the gradient poorly.", "Where the asymmetry is near 1, Vzz's sign and axis say little."]}, "run_times": {"this_property": ["r²SCAN+rVV10 single point with electric field gradients (20 atoms, 60 k-points): 18 s on 16 vCPUs (Intel Xeon).", "r²SCAN+rVV10 single point (20 atoms, 60 k-points): 15 s on 16 vCPUs (AMD EPYC).", "Together these used 8.8 vCPU-minutes."]}}